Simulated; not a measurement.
{"formula": "TaPtAl", "space_group": "F-43m", "property": "spin–orbit splittings at the band edges", "method": {"name": "r²SCAN with spin–orbit coupling", "program": "dft", "known_error": "In our tests on 11 semiconductors with no atom heavier than tellurium, r²SCAN's split-off energies were typically 5% under the measured ones (in Carrier and Wei, arXiv:cond-mat/0403409), while its gaps are usually too narrow, and its spin splittings have had only one test against measurement (Sakano et al., arXiv:1205.3005)."}, "notes": ["The bands, and so the gap, were made self-consistent with spin–orbit coupling, with no atom moved.", "Coordinates of k are in the reciprocal axes of the conventional cell.", "The remaining notes are on the crystal's structure and ground state.", "In an intermetallic compound, boride, carbide or silicide of a transition metal, the gap in r²SCAN can be too wide as well as too narrow.", "With spin–orbit coupling a gap in r²SCAN is usually too narrow, so it needn't be nearer the real one than the gap without."], "structure": {"cell": {"a": 6.035}, "sites": [["Ta", "4a", 0, 0, 0], ["Pt", "4c", 0.25, 0.25, 0.25], ["Al", "4b", 0.5, 0.5, 0.5]], "relaxed_in": "r²SCAN", "starting_structure": "a calculated one from the Alexandria database"}, "values": {"r²SCAN_gap_without_the_coupling_eV": 0.82, "r²SCAN_gap_with_the_coupling_eV": 0.71, "valence_top_at": "W", "conduction_bottom_at": "near k = (0.99, 0.01, 0.01)", "valence_spin_splitting_meV": 370, "conduction_spin_splitting_meV": 7, "conduction_spin_splitting_coefficient_α_eV_Å": 0.37}, "ground_state": {"method": "r²SCAN", "program": "dft", "energy_above_hull_meV_per_atom": 26, "magnetic_order": "none"}, "notes_on_the_results": {"notes": ["Without the coupling, neither edge is a threefold level that lies clear of the other bands, so no split-off energy is given.", "Spins at the valence edge: the band's two branches lie 373 meV apart. The edge is a valley away from the k-points at which time reversal makes them meet, so it has no linear coefficient. Of such points the band comes nearest to the edge at X, 75 meV lower, near which its branches part by 2αk, with α of 0.22 eV Å across [1 0 0] and next to nothing along it.", "Spins at the conduction edge: the band's two branches lie 7.5 meV apart. The edge lies 0.012 Å⁻¹ from X, where time reversal makes them meet, and under 1 meV lower than the band there. Near X they part by 2αk, with a linear coefficient α of 0.37 eV Å across [1 0 0] and next to nothing along it. The spins turn the opposite way to k as k goes round the point, in Dresselhaus's pattern. Their component along any one axis makes up at most 50% of their squared length, with each direction of k weighted by its splitting squared. The points that are equivalent to it, or nearly, have other axes, and over them all the share is 33%. Rashba's pattern makes up 0% of the spins' squared length, with the same weights."]}, "run_times": {"this_property": ["r²SCAN+SOC single point with band energies (3 atoms, 7×7×7 k-mesh, with a search for the band edges over many further k-points): 11 s on 4 vCPUs (AMD EPYC)."]}}